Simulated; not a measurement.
{"property": "binding energies and charge levels of a defect pair", "host": "fluorite CaF₂", "formula": "CaF2", "space_group": "Fm-3m", "defect": "an interstitial H next to an interstitial H", "symbol": "H_i–H_i", "method": "The defects' values and the gaps are calculated by DFT, and not measured. The main ones are the hybrid HSE06's, with PBE0's and r²SCAN's beside them where those were obtained. The program is the DFT code, a plane-wave PAW code, at 420 eV, with one mean-value k-point in each supercell. In every functional the cell is held at r²SCAN's lattice, and the host's sites and the distances between them are r²SCAN's. At each charge r²SCAN relaxed many starts in the small cell (sites, bonds made or broken, spins and random moves), and the best of those in the main cell. HSE06 then relaxed the best few at the charges that might be stable, with further starts where a carrier might settle on one atom. PBE0, whose gap is wider, relaxed HSE06's lowest states again. Charged cells have Kumagai and Oba's correction (Phys. Rev. B 89, 195205), by our own code, with the static permittivity. Band edges are the perfect crystal's in the same functional, a hybrid's from a coarse mesh plus r²SCAN's change to a fine one, and they aren't shifted to the measured gap. As a check of the size, r²SCAN's lowest structures were relaxed again in the large cell. There is no spin–orbit coupling, dispersion term or vibrational energy. Each run's spin is collinear and fixed. Open shells with no net spin were tried only on dangling bonds in a covalent crystal, or where some moments had turned over by themselves. Holes on separate anions were mostly tried only with parallel spins, so their net spin is undecided.", "known_error": "Against 60 measured levels of pairs, most of them in Si and none a deep one in an oxide, this method's HSE06 missed by 0.09 eV on average and by at most 0.42, so close levels or spins may be in the wrong order, and 14 of the 60 came out metastable or at or beyond a band's edge. Against 18 measured binding energies HSE06 missed by 0.21 eV on average and by at most 0.74, nearly always binding too strongly. Other functionals' values weren't checked against measurements. Levels in wide-gap oxides and nitrides are probably less sure, since they move with the share of exact exchange. The large cell moved about 95% of r²SCAN's levels and bindings by 0.09 eV or less, though it tends to move a layered host's further. Searching 61 defects again, with three times the random moves, found a lower state in HSE06 for 5 of them, by 0.2 to 0.5 eV, and at 7 of 183 stable charges.", "definitions": "The two parts are nearest neighbours of their kinds of site, and an interstitial lies beside its partner or on an atom beside it. A binding energy is the separate parts' energy less the pair's, so it's positive where they attract. At a fixed charge the parts share it in the cheapest way that their counted states allow, which may leave a hole (h⁺) or an electron (e⁻) to the crystal. At a given Fermi level each has its own stable charge, and electrons come and go at that level. A neutral defect is the lowest of its neutral state and its charged ones with their carriers given to the crystal, at the band's edge or self-trapped. Each charge has the lowest sites, shape and spin that were found for it, so a level may join states on unlike sites. Levels are thermodynamic. Stable charges, structures and unlabelled values are HSE06's. A level at or just beyond an edge is of a localised state, and may lie inside the real gap, above all where HSE06's is too narrow. Another functional's values are for the same charges, from its own valence band, and may lie outside its own gap. They're left out where no such state was obtained in it, or its lowest isn't counted. A state isn't counted if a carrier has over 30% of its weight spread on the far half of the atoms, so shallow, hydrogen-like levels are missing, and such a donor or acceptor shows as charged across the gap. Nor is one in which the host breaks down at an extreme charge, by joining its anions with more holes than the parts bring or by further atoms leaving their sites, though most that have a milder charge's shape do count, as do most pairs with v_O at +2. Such states weren't searched in full. A state's energy is its cell's less the perfect cell's, with its electrons exchanged at the valence band's top and no reservoir for its atoms. Its nearest atoms are in Å from its middle. An atom's moment is the spin in its share of the cell, which can be a neighbour's dangling bond's. A small v is a vacancy.", "band_gap_eV": {"HSE06": 9.45, "PBE0": 10.22, "r2SCAN": 8.03}, "binding_energies": {"at_fixed_charge": [{"reaction": "H_i(+1) + H_i(+1) → H_i–H_i(+2)", "binding_eV": {"HSE06": -0.45, "PBE0": -0.45, "r2SCAN": -0.46, "r2SCAN_in_the_large_cell": -0.39}}, {"reaction": "H_i(-1) + H_i(+1) → H_i–H_i(0)", "binding_eV": {"HSE06": 3.74, "PBE0": 3.75, "r2SCAN": 3.85, "r2SCAN_in_the_large_cell": 3.88}}, {"reaction": "H_i(-1) + H_i(-1) → H_i–H_i(-2)", "binding_eV": {"HSE06": -0.15, "PBE0": -0.15, "r2SCAN": -0.16, "r2SCAN_in_the_large_cell": -0.24}}], "by_fermi_level_in_HSE06": [{"fermi_level": "the host's own trapped hole's", "reaction": "H_i(+1) + H_i(+1) → H_i–H_i(+2)", "binding_eV": {"HSE06": -0.45}}, {"fermi_level": "mid-gap", "reaction": "H_i(+1) + H_i(+1) + 2 e⁻ → H_i–H_i(0)", "binding_eV": {"HSE06": 1.11}}, {"fermi_level": "the conduction band's bottom", "reaction": "H_i(-1) + H_i(-1) → H_i–H_i(-2)", "binding_eV": {"HSE06": -0.15}}], "between_neutral_defects_in_HSE06": {"binding_eV": {"HSE06": 4.44}, "with_their_carriers_in_the_crystal": []}}, "stable_charges_in_HSE06": [2, 0, -2], "charge_transition_levels": [{"transition": "(+2/0)", "above_valence_band_eV": {"HSE06": 3.95, "PBE0": 4.33, "r2SCAN": 2.7, "r2SCAN_in_the_large_cell": 2.73}, "below_conduction_band_in_HSE06_eV": 5.51}, {"transition": "(0/-2)", "above_valence_band_eV": {"HSE06": 7.98, "PBE0": 8.38, "r2SCAN": 6.87, "r2SCAN_in_the_large_cell": 6.92}, "below_conduction_band_in_HSE06_eV": 1.47}], "levels_of_metastable_charges_between": [{"transition": "(-1/-2)", "above_valence_band_eV": {"HSE06": 5.84, "r2SCAN": 5.35}, "below_conduction_band_in_HSE06_eV": 3.61}], "parts_alone": {"H_i": {"stable_charges_in_HSE06": [1, -1], "charge_transition_levels": [{"transition": "(+1/-1)", "above_valence_band_eV": {"HSE06": 6.04, "PBE0": 6.43, "r2SCAN": 4.86, "r2SCAN_in_the_large_cell": 4.86}, "below_conduction_band_in_HSE06_eV": 3.41}], "levels_of_metastable_charges_between": [{"transition": "(+1/0)", "above_valence_band_eV": {"HSE06": 6.39, "PBE0": 6.77, "r2SCAN": 5.06, "r2SCAN_in_the_large_cell": 5.04}, "below_conduction_band_in_HSE06_eV": 3.06}, {"transition": "(0/-1)", "above_valence_band_eV": {"HSE06": 5.69, "PBE0": 6.09, "r2SCAN": 4.66, "r2SCAN_in_the_large_cell": 4.68}, "below_conduction_band_in_HSE06_eV": 3.76}]}}, "states": [{"method": "HSE06", "charge": 2, "stable_for_fermi_levels_eV": [0.0, 3.95], "net_spin_μB": 0, "structure": "One H lies between the sites, with 2 F at 1.07 to 1.17 Å. One H lies between the sites, with 2 F at 1.08 to 1.16 Å. Those two atoms are 4.00 Å apart.", "energy_eV": {"HSE06": -38.77}, "of_which_Kumagai_Oba_correction_eV": 0.986, "nearest_atoms": ["H 0.09 -1.27 1.54", "H -0.09 1.27 -1.54", "F -0.01 -1.33 2.60", "F 0.01 1.32 -2.61", "F -0.13 1.26 -0.38", "F 0.13 -1.26 0.37", "Ca 1.64 -0.21 -1.34", "Ca -1.65 0.20 1.33", "Ca -1.59 2.98 -1.36", "Ca 1.59 -2.99 1.35", "F -0.06 1.33 2.53", "F 0.05 -1.34 -2.54", "F 2.64 -1.39 2.71", "F -2.65 1.39 -2.72", "F -0.05 4.03 -2.71", "F 0.04 -4.03 2.70", "F 2.68 1.30 -2.70", "F -2.69 -1.31 2.69", "F -2.80 1.50 -0.03", "F 2.79 -1.51 0.02", "F 2.63 1.29 0.04", "F -0.06 4.01 0.02", "F -2.64 -1.30 -0.05", "F 0.06 -4.02 -0.03", "Ca 1.40 0.06 4.12", "Ca -1.40 -0.06 -4.12"], "next_state_found": {"method": "HSE06", "higher_by_eV": {"HSE06": 0.07}, "net_spin_μB": 0, "structure": "One H lies between the sites, with 2 F at 1.08 to 1.16 Å. One H lies between the sites, with 2 F at 1.08 to 1.17 Å. Those two atoms are 2.95 Å apart."}}, {"method": "HSE06", "charge": 0, "stable_for_fermi_levels_eV": [3.95, 7.98], "net_spin_μB": 0, "structure": "One H lies between the sites, with 1 H at 0.73 Å and 4 F at 2.02 to 2.32 Å. One H lies between the sites, with 1 H at 0.73 Å and 4 F at 2.02 to 2.32 Å. Those two atoms are 0.73 Å apart.", "energy_eV": {"HSE06": -30.878}, "of_which_Kumagai_Oba_correction_eV": 0, "nearest_atoms": ["H -0.21 -0.21 -0.21", "H 0.21 0.21 0.21", "F 1.37 1.38 1.38", "F -1.38 -1.37 -1.37", "F 1.39 -1.39 -1.39", "F -1.39 1.39 1.39", "F 1.39 -1.39 1.39", "F -1.39 1.39 -1.39", "F 1.39 1.39 -1.39", "F -1.39 -1.39 1.39", "Ca 0.01 0.01 -2.74", "Ca -0.01 -0.01 2.74", "Ca 0.01 -2.74 0.01", "Ca -0.01 2.74 -0.01", "Ca 2.74 -0.01 -0.01", "Ca -2.74 0.01 0.01"]}, {"method": "HSE06", "charge": -1, "stable_for_fermi_levels_eV": null, "net_spin_μB": 1, "structure": "One H lies between the sites, with 8 F at 2.50 Å and 4 Ca at 2.58 to 2.59 Å. One H lies between the sites, with 8 F at 2.37 to 2.39 Å and 4 Ca at 2.71 to 2.72 Å. Those two atoms are 6.66 Å apart. Its largest moments, in μB, are 0.82 on H.", "energy_eV": {"HSE06": -20.753}, "of_which_Kumagai_Oba_correction_eV": 0.184}, {"method": "HSE06", "charge": -2, "stable_for_fermi_levels_eV": [7.98, 9.45], "net_spin_μB": 0, "structure": "One H lies between the sites, with 8 F at 2.49 to 2.52 Å and 4 Ca at 2.55 to 2.60 Å. One H lies between the sites, with 8 F at 2.50 to 2.52 Å and 4 Ca at 2.55 to 2.60 Å. Those two atoms are 6.65 Å apart.", "energy_eV": {"HSE06": -14.912}, "of_which_Kumagai_Oba_correction_eV": 0.644, "nearest_atoms": ["H -1.36 1.37 2.71", "H 1.36 -1.37 -2.71", "F 0.10 2.79 1.27", "F -2.82 2.81 1.29", "F -0.10 -2.79 -1.27", "F 0.09 2.79 4.16", "F -0.09 -2.79 -4.16", "F 2.81 0.08 -1.29", "F 2.82 -2.81 -1.29", "F -2.81 -0.09 1.29", "F -0.08 0.08 -4.17", "F 0.08 -0.08 4.17", "F 2.80 0.09 -4.16", "F -2.80 -0.09 4.16", "F 0.10 -0.11 1.28", "F -0.11 0.11 -1.28", "F 2.82 -2.79 -4.18", "F -2.82 2.79 4.19", "Ca -1.37 1.37 0.16", "Ca 1.37 -1.37 -0.16", "Ca -1.35 3.92 2.71", "Ca 1.35 -3.92 -2.71", "Ca 1.23 1.34 2.71", "Ca -1.24 -1.34 -2.71", "Ca 1.34 1.23 -2.71", "Ca 3.96 -1.37 -2.74"], "next_state_found": {"method": "HSE06", "higher_by_eV": {"HSE06": 0.24}, "net_spin_μB": 0, "structure": "One F lies between the sites, with 1 H at 2.39 Å, 4 Ca at 2.45 to 2.67 Å and 7 F at 2.48 to 2.62 Å. One H lies on a 4-fold site of F, with 4 Ca at 2.13 to 2.34 Å, 1 H at 2.29 Å and 2 F at 2.39 to 2.48 Å. One H lies between the sites, with 1 H at 2.29 Å, 4 Ca at 2.38 to 2.75 Å and 7 F at 2.45 to 2.71 Å."}}], "search": {"charges_tried": [-4, -3, -2, -1, 0, 1, 2], "r2SCAN_relaxations_in_the_small_cell": 297, "r2SCAN_relaxations_in_the_main_cell": 38, "HSE06_relaxations": 14}, "host_crystal": {"lattice": "relaxed in r²SCAN", "primitive_cell_Å": ["2.7193 -2.7193 0.0000", "-2.7193 0.0000 -2.7193", "2.7193 2.7193 0.0000"], "atoms_Å": ["Ca 0.0000 0.0000 0.0000", "F 1.3596 -1.3596 -1.3596", "F 1.3596 1.3596 -1.3596"], "static_permittivity_in_r2SCAN_xx_yy_zz": [7.2, 7.2, 7.2], "supercells": {"small": {"atoms": 72, "nearest_image_Å": 10.2}, "main": {"atoms": 120, "nearest_image_Å": 12.8, "matrix": [[-4, -3, -1], [-2, 2, 1], [-2, -3, -4]], "k_point": [0.23, -0.23, 0.25]}, "large": {"atoms": 240, "nearest_image_Å": 16.3}}}, "notes_on_the_results": {"notes_with_values_in_HSE06_unless_they_name_another_method": ["In HSE06 the host traps a hole by itself, 0.40 eV from the band's edge, so a further one that a defect holds no more than 0.05 eV deeper isn't counted."]}, "run_times": ["search of many r²SCAN relaxations, four at a time, in the small cell, 9 runs (73 to 74 atoms): 540 to 1,240 s each on 16 vCPUs (AMD EPYC, Intel Xeon).", "r²SCAN relaxation, in the main cell, 39 runs: 32 to 274 s each on 8 vCPUs (AMD EPYC, Intel Xeon).", "HSE06 band edges, in the primitive cell (3 atoms): 7 s on 32 vCPUs (AMD EPYC).", "r²SCAN band edges, in the primitive cell, 2 runs (3 atoms): 5 to 17 s each on 32 vCPUs (AMD EPYC).", "HSE06 relaxation, in the main cell, 15 runs: 5 to 16 s each on one H100.", "r²SCAN relaxation, in the large cell, 4 runs: 4 to 5 s each on one H100.", "PBE0 relaxation, in the main cell, 4 runs: 5 s each on one H100.", "PBE0 band edges, in the primitive cell (3 atoms): 6 s on 32 vCPUs (AMD EPYC)."]}